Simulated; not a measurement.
{"material": "amorphous SiO₂/largely crystalline HfO₂ with an oxide layer of 75% Hg and 25% Ta", "family": "dipole layers between amorphous silica and largely crystalline hafnia", "design": {"dopant": "Hg", "codopant": "Ta", "share": 25}, "added_cations_1e14_per_cm2": {"Hg": 5.44, "Ta": 1.81}, "method": "Learned potentials made this structure. NEP89 quenched the two films, and PET-MAD relaxed them, and then, with every mass set to 25 u, melted the middle of the stack at 5000 K, held it at 3200 K for 4.5 ps, cooled it to 1400 K in 9 ps and then to 100 K, and relaxed it. r²SCAN at 500 eV (PAW, Γ point, dipole correction) then relaxed it for up to 12 steps, towards 0.12 eV/Å. Atoms tagged 0 stayed where the potentials put them, and those tagged 2 moved as one body. The undoped stacks' and crystalline oxides' values were calculated beforehand in the DFT code, with the same PAW files. A threshold shift is the vacuum step of a blank, which is the same stack with a layer of HfO₂, less this stack's.", "check_against_measurements": "This method missed its check: for six elements, differences between mean shifts were 0.32 V off, where 0.25 was allowed and predicting no change gives 0.44. That supports a large change's direction, and not its size. The other quantities are unchecked. No measured shift was compared for Hg.", "limits": "There is no silicon channel, gate metal or fixed charge, and the layer was put at the interface by hand. The potentials have no explicit long-range electrostatics. PET-MAD's energies favour large dipoles more than r²SCAN's do, so it probably exaggerates differences between layers. The slab's free faces can set its gap. The melt's height is fixed by an assumed volume for each oxide, which the added thickness mostly repeats.", "note": "This is one small glass. Its step scatters from glass to glass by 0.6 to 1.2 V, depending on the layer, so only the mean of many is a prediction. A state's shares are as the DFT code divides it among the atoms, and another division would give other shares.", "zero_of_the_shifts": "The blank only adds HfO₂ to HfO₂, which should shift nothing, yet its vacuum step lies 0.26 ± 0.05 V from that of the stack with no layer, for an unknown cause. So the zero of these shifts is unsure by about that much, and those from the blank were mostly more negative than the measured ones.", "left_out_of_the_mean_because": "the gap was under 0.2 eV", "r2SCAN": {"vacuum_step_hafnia_less_silica_eV": -2.248, "slab_gap_eV": 0.064, "highest_filled_state_shares": {"Si": 0.04, "O": 0.92, "Hf": 0.0, "Ta": 0.0, "Hg": 0.04}, "lowest_empty_state_shares": {"Si": 0.01, "O": 0.53, "Hf": 0.02, "Ta": 0.01, "Hg": 0.44}, "threshold_shift_V": 0.469, "largest_force_left_eV_per_angstrom": 0.07, "dopants": {"Hg": {"effective_coordination_number": 2.4, "oxygen_bond_angstrom": 2.117, "share_of_its_oxygens_on_Si": 0.31, "share_of_its_oxygens_on_Hf": 0.54}, "Ta": {"effective_coordination_number": 5.39, "oxygen_bond_angstrom": 1.977, "share_of_its_oxygens_on_Si": 0.0, "share_of_its_oxygens_on_Hf": 0.7}}, "Si_O_Si_bridges": 46, "oxygens_on_one_Si": 4, "O_O_bonds": 0}, "structure_from_the_learned_potentials": {"cell_angstrom": [10.5, 10.5, 29.0], "elements": "Si O O Si O O O O O O O O O O Si O O O O Si O Si O Si O O O Si O O Si O Si Si O O O O O Si O O Si Si Si Si Si O O O O O O Si Si O O O Si Si Si Si O O O O O O Si Si O O O O O Hf O O Hf Hf O O O Hf Hf O Hf O Hf O O Hf O O O O O O O O O O Hf Hf O Hf O Hf Hf Hf O O Hf O O O O O O O O Hf O O O O O O Hf O O Hf O Hf Hf O Hf O Hf Hf Hf O O O Ta O O O Ta O O O Hg Hg Hg Hg O Hg O Hg O O O", "tags": "0110000011001011011111110101001001100110111010111110011011000011000001101222211212122212221112222212212111211111211122111211212112221111222121221111111111111111111", "positions_angstrom": [[5.218, 5.362, 7.858], [0.995, 5.696, 11.447], [8.121, 3.753, 9.152], [4.324, 3.213, 5.969], [1.137, 1.319, 5.785], [6.629, 0.207, 5.987], [0.399, 10.289, 7.939], [4.559, 6.758, 7.299], [1.787, 5.552, 8.458], [7.579, 3.128, 12.382], [2.836, 3.386, 5.327], [2.194, 7.564, 6.515], [0.779, 8.045, 9.822], [7.838, 1.337, 8.105], [1.633, 4.034, 8.824], [9.425, 5.998, 9.844], [4.456, 1.588, 6.098], [9.038, 9.213, 9.658], [5.8, 6.971, 11.713], [9.638, 1.225, 12.059], [5.358, 5.557, 9.451], [4.445, 9.801, 9.268], [3.837, 0.264, 10.429], [6.174, 2.85, 11.658], [0.028, 6.51, 5.366], [9.88, 10.117, 11.974], [10.154, 7.907, 7.52], [0.089, 6.787, 10.653], [5.563, 3.87, 5.093], [4.366, 4.037, 7.392], [1.863, 2.212, 13.09], [4.326, 9.26, 6.146], [7.028, 4.199, 5.795], [9.423, 4.683, 8.912], [9.662, 7.573, 11.763], [3.38, 8.829, 8.511], [7.637, 2.713, 6.003], [5.566, 8.877, 9.988], [5.27, 1.688, 12.361], [1.472, 2.885, 6.064], [3.49, 5.86, 11.427], [7.455, 9.04, 11.837], [5.928, 8.58, 11.527], [0.607, 7.782, 6.197], [2.319, 4.74, 11.437], [0.201, 0.11, 6.318], [8.991, 8.966, 11.282], [5.432, 4.276, 11.693], [0.556, 2.007, 12.15], [9.025, 1.411, 13.566], [4.936, 9.552, 12.457], [1.792, 2.91, 7.655], [9.182, 0.542, 6.006], [5.04, 5.69, 11.03], [7.898, 2.183, 9.493], [9.522, 5.233, 7.416], [6.428, 2.202, 10.19], [2.504, 3.705, 10.199], [10.381, 8.952, 8.752], [7.81, 1.194, 6.503], [5.103, 0.162, 6.539], [3.623, 8.076, 7.086], [0.104, 3.684, 9.335], [8.914, 1.582, 10.632], [5.194, 0.178, 8.147], [0.514, 9.245, 5.482], [6.644, 5.122, 7.09], [0.252, 3.848, 5.59], [9.777, 5.136, 5.829], [4.226, 0.498, 11.992], [2.882, 0.953, 12.776], [8.309, 4.967, 5.107], [0.182, 9.932, 20.179], [5.465, 8.547, 22.082], [5.466, 5.828, 21.898], [1.968, 7.083, 23.48], [1.968, 5.829, 21.898], [7.259, 9.32, 15.96], [9.003, 6.131, 19.843], [5.463, 1.827, 23.471], [7.218, 9.925, 20.182], [3.713, 0.534, 23.836], [5.514, 9.689, 18.252], [7.214, 9.665, 22.368], [0.216, 4.42, 22.386], [1.962, 3.302, 22.089], [3.62, 8.673, 18.426], [7.212, 2.975, 23.905], [8.962, 1.828, 23.474], [8.965, 3.306, 22.093], [7.236, 6.869, 16.927], [3.706, 3.445, 18.503], [7.212, 1.925, 20.113], [7.214, 8.229, 23.902], [1.958, 0.579, 21.885], [8.969, 5.834, 21.904], [8.962, 0.58, 21.885], [1.967, 8.55, 22.082], [5.234, 6.434, 14.967], [0.213, 2.974, 23.907], [5.463, 0.577, 21.884], [3.374, 8.951, 16.284], [3.715, 4.417, 22.378], [1.969, 0.892, 19.757], [0.178, 4.697, 20.216], [5.43, 6.127, 19.826], [3.717, 8.231, 23.9], [1.962, 6.125, 19.789], [7.199, 3.314, 18.672], [0.233, 3.442, 18.508], [1.97, 4.705, 18.387], [3.731, 4.703, 20.224], [5.466, 7.081, 23.481], [7.237, 7.232, 19.603], [5.513, 2.151, 18.197], [3.724, 1.952, 19.96], [7.212, 0.533, 23.841], [3.718, 5.786, 23.853], [10.36, 4.354, 16.594], [0.415, 9.138, 16.298], [8.936, 9.74, 18.259], [3.716, 9.666, 22.364], [7.223, 4.707, 20.326], [4.053, 4.345, 16.553], [7.216, 5.786, 23.858], [0.206, 1.947, 19.975], [8.966, 8.552, 22.09], [1.951, 7.448, 18.209], [8.948, 0.748, 19.741], [5.466, 3.302, 22.086], [0.223, 5.787, 23.861], [1.962, 1.827, 23.472], [7.204, 4.442, 16.441], [5.485, 0.726, 19.727], [7.259, 8.651, 18.064], [0.183, 7.271, 20.026], [0.217, 9.668, 22.366], [0.21, 0.533, 23.841], [8.968, 7.084, 23.486], [0.304, 8.712, 18.41], [7.215, 4.42, 22.383], [9.552, 7.048, 17.766], [3.713, 2.975, 23.902], [0.22, 8.23, 23.9], [5.556, 5.649, 16.532], [9.003, 5.943, 14.738], [2.374, 3.747, 12.763], [3.752, 9.936, 20.18], [8.836, 5.631, 16.577], [4.926, 7.029, 17.848], [1.607, 2.178, 14.705], [3.727, 7.268, 20.036], [1.966, 4.692, 15.574], [5.243, 8.95, 15.494], [8.176, 0.071, 14.728], [8.25, 4.578, 13.513], [5.564, 4.656, 18.488], [1.84, 7.339, 15.6], [8.92, 2.182, 18.207], [1.127, 0.392, 15.612], [8.816, 4.701, 18.446], [1.948, 2.262, 18.116], [1.973, 9.987, 18.334]]}, "structure_after_r2SCAN": {"cell_angstrom": [10.5, 10.5, 29.0], "elements": "Si O O Si O O O O O O O O O O Si O O O O Si O Si O Si O O O Si O O Si O Si Si O O O O O Si O O Si Si Si Si Si O O O O O O Si Si O O O Si Si Si Si O O O O O O Si Si O O O O O Hf O O Hf Hf O O O Hf Hf O Hf O Hf O O Hf O O O O O O O O O O Hf Hf O Hf O Hf Hf Hf O O Hf O O O O O O O O Hf O O O O O O Hf O O Hf O Hf Hf O Hf O Hf Hf Hf O O O Ta O O O Ta O O O Hg Hg Hg Hg O Hg O Hg O O O", "tags": "0110000011001011011111110101001001100110111010111110011011000011000001101222211212122212221112222212212111211111211122111211212112221111222121221111111111111111111", "positions_angstrom": [[5.218, 5.362, 7.858], [0.95, 5.725, 11.47], [8.081, 3.786, 9.137], [4.324, 3.213, 5.969], [1.137, 1.319, 5.785], [6.629, 0.207, 5.987], [0.399, 10.289, 7.939], [4.559, 6.758, 7.299], [1.734, 5.552, 8.555], [7.583, 3.308, 12.148], [2.836, 3.386, 5.327], [2.194, 7.564, 6.515], [0.785, 8.056, 9.819], [7.838, 1.337, 8.105], [1.593, 4.007, 8.832], [9.402, 5.993, 9.854], [4.456, 1.588, 6.098], [9.033, 9.207, 9.654], [5.774, 6.973, 11.731], [9.608, 1.264, 11.963], [5.387, 5.563, 9.452], [4.437, 9.808, 9.25], [3.837, 0.3, 10.398], [6.134, 2.917, 11.56], [0.028, 6.51, 5.366], [9.839, 10.15, 11.98], [10.154, 7.907, 7.52], [0.073, 6.804, 10.626], [5.563, 3.87, 5.093], [4.366, 4.037, 7.392], [1.81, 2.272, 12.962], [4.326, 9.26, 6.146], [7.028, 4.199, 5.795], [9.401, 4.683, 8.905], [9.663, 7.598, 11.749], [3.38, 8.829, 8.511], [7.637, 2.713, 6.003], [5.54, 8.874, 9.988], [5.352, 1.695, 12.324], [1.472, 2.885, 6.064], [3.432, 5.936, 11.328], [7.435, 9.041, 11.827], [5.915, 8.582, 11.513], [0.607, 7.782, 6.197], [2.286, 4.794, 11.387], [0.201, 0.11, 6.318], [8.976, 8.986, 11.278], [5.293, 4.289, 11.7], [0.552, 2.003, 11.978], [8.969, 1.549, 13.441], [4.915, 9.596, 12.424], [1.792, 2.91, 7.655], [9.182, 0.542, 6.006], [4.988, 5.718, 11.004], [7.834, 2.218, 9.449], [9.522, 5.233, 7.416], [6.334, 2.267, 10.09], [2.482, 3.708, 10.197], [10.381, 8.952, 8.752], [7.81, 1.194, 6.503], [5.103, 0.162, 6.539], [3.623, 8.076, 7.086], [0.064, 3.66, 9.327], [8.826, 1.569, 10.575], [5.194, 0.178, 8.147], [0.514, 9.245, 5.482], [6.644, 5.122, 7.09], [0.252, 3.848, 5.59], [9.777, 5.136, 5.829], [4.241, 0.57, 11.938], [2.914, 1.064, 12.733], [8.309, 4.967, 5.107], [-0.663, 10.247, 19.568], [4.6, 8.848, 21.452], [4.602, 6.129, 21.267], [1.104, 7.383, 22.849], [1.103, 6.13, 21.267], [6.412, 9.846, 15.518], [8.094, 6.428, 19.212], [4.598, 2.128, 22.841], [6.392, 10.214, 19.499], [2.848, 0.835, 23.205], [4.631, 9.951, 17.666], [6.349, 9.965, 21.738], [-0.649, 4.72, 21.755], [1.098, 3.603, 21.459], [2.762, 8.958, 17.849], [6.347, 3.275, 23.275], [8.097, 2.128, 22.843], [8.1, 3.606, 21.462], [6.236, 7.288, 16.208], [2.857, 3.708, 17.916], [6.35, 2.22, 19.489], [6.349, 8.529, 23.271], [1.094, 0.879, 21.254], [8.104, 6.134, 21.274], [8.097, 0.881, 21.254], [1.102, 8.85, 21.451], [3.964, 6.85, 14.426], [-0.652, 3.274, 23.276], [4.598, 0.877, 21.253], [2.566, 9.228, 15.692], [2.85, 4.718, 21.748], [1.101, 1.182, 19.146], [-0.74, 4.997, 19.565], [4.545, 6.401, 19.182], [2.852, 8.531, 23.27], [1.092, 6.424, 19.172], [6.332, 3.598, 18.07], [-0.647, 3.741, 17.913], [1.11, 4.99, 17.796], [2.901, 4.986, 19.579], [4.601, 7.381, 22.85], [6.318, 7.509, 18.956], [4.655, 2.442, 17.589], [2.865, 2.245, 19.344], [6.347, 0.833, 23.21], [2.854, 6.086, 23.222], [9.553, 4.774, 15.924], [-0.409, 9.251, 15.683], [8.156, 10.146, 17.619], [2.851, 9.966, 21.734], [6.367, 4.991, 19.667], [3.106, 4.629, 15.897], [6.351, 6.086, 23.228], [-0.655, 2.273, 19.367], [8.101, 8.852, 21.46], [1.076, 7.715, 17.567], [8.112, 1.08, 19.132], [4.601, 3.602, 21.456], [-0.642, 6.087, 23.231], [1.097, 2.128, 22.842], [6.306, 4.93, 15.581], [4.617, 1.005, 19.106], [6.469, 9.036, 17.496], [-0.694, 7.558, 19.384], [-0.648, 9.968, 21.736], [-0.654, 0.833, 23.211], [8.103, 7.385, 22.856], [-0.575, 9.002, 17.833], [6.35, 4.72, 21.753], [8.46, 7.502, 17.238], [2.848, 3.275, 23.271], [-0.645, 8.531, 23.27], [4.591, 6.007, 15.873], [8.39, 6.569, 14.231], [2.312, 3.822, 12.725], [2.877, 10.244, 19.559], [7.838, 6.109, 15.952], [3.952, 7.255, 17.257], [1.384, 2.25, 14.532], [2.845, 7.567, 19.447], [1.068, 4.733, 15.223], [4.458, 9.311, 14.885], [7.689, 0.39, 14.411], [8.029, 4.989, 13.05], [4.723, 4.947, 17.768], [1.114, 7.666, 15.037], [8.068, 2.534, 17.591], [0.57, 0.481, 15.174], [7.921, 5.051, 17.711], [1.073, 2.563, 17.519], [1.106, 10.271, 17.718]]}, "run_times": ["melt and quench of 2 cells with the learned potential PET-MAD, 64 runs (163 atoms): 2,090 to 4,747 s each on 4 vCPUs (AMD EPYC, Intel Xeon).", "r²SCAN relaxation, 121 runs (163 atoms): 178 to 1,068 s each on 16 vCPUs (AMD EPYC, Intel Xeon).", "HSE06 single point, 3 runs (163 atoms): 569 to 988 s each on 16 vCPUs (AMD EPYC, Intel Xeon)."]}